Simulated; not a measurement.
{"formula": "Y6Al3O", "space_group": "Cmc2_1", "property": "Bader charges", "method": {"name": "r²SCAN, with Bader's analysis of the density", "program": "our DFT code", "known_error": "In our tests on over 100 crystals, our DFT code's and VASP's mean charges of an element differed by 0.01 e in the median, and by about 0.3 e at most, in perchlorates, where our DFT code's match a calculation with all the electrons."}, "notes": ["Sites are numbered by element in the order of the structure's list, and are given only where an element's atoms differ by 0.05 e or more.", "A Bader charge is not an oxidation state: in a salt it's usually smaller, and in an alloy it also counts how the atoms share the space.", "Our own script averages the atoms' charges, and gives any maximum of the density on a bond between two like atoms of a non-metal or metalloid to those atoms.", "Electrons between the atoms, as in an electride, count as an atom's unless the density has a maximum there."], "caution": "The crystal's structure or ground state is in some doubt; see the notes after the results.", "structure": {"cell": {"a": 11.795, "b": 13.975, "c": 6.216}, "sites": [["Y", "4a", 0, 0.0882, 0], ["Y", "4a", 0, 0.3064, 0.285], ["Y", "8b", 0.1585, 0.2934, 0.7984], ["Y", "8b", 0.2258, 0.4577, 0.3192], ["Al", "4a", 0, 0.4839, 0.5882], ["Al", "8b", 0.1129, 0.1215, 0.4709], ["O", "4a", 0, 0.2501, 0.9599]], "relaxed_in": "r²SCAN", "starting_structure": "a calculated one from the Alexandria database"}, "values": {"mean_charges_e": {"Y": 1.24, "Al": -1.98, "O": -1.51}, "charges_of_unlike_sites_e": {"Y1": 1.46, "Y2": 1.28, "Y3": 1.46, "Y4": 0.9}, "mean_basin_volumes_Å3": {"Y": 21.5, "Al": 37.7, "O": 14.3}}, "ground_state": {"method": "r²SCAN", "program": "our DFT code", "energy_above_hull_meV_per_atom": 87, "magnetic_order": "ferromagnetic", "kind_of_order_is_decided_in_this_method": false}, "notes_on_the_results": {"notes": ["The remaining notes are on the crystal's structure and ground state.", "The magnetic order is undecided, since a rougher run with opposed spins, which are slight within the atomic spheres, ended near or below parallel spins and wasn't followed up. DFT often gives a metal weak moments that the real one lacks, so this one's may not be real."]}, "run_times": {"this_property": ["Our DFT code, r²SCAN single point with Bader charges, 2 runs (20 atoms, 192 k-points, spin-polarised): 2.7 to 3.6 min each on 16 vCPUs (AMD EPYC)."]}}